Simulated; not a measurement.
{"formula": "GeTe", "space_group": "R3m", "property": "point defect", "of": {"defect": "C on Te's site"}, "method": {"name": "DD-RSH-CAM supercell at one k-point, with the atoms relaxed from where r²SCAN+rVV10 left them after a search in PBEsol, and corrected for its size, with r²SCAN+rVV10's changes of energy in a larger supercell of 100 atoms", "program": "VASP 6.6.1, with our DFT code for the band gap and the permittivities, and pydefect 0.10.1 for the correction", "known_error": "This sort of defect wasn't checked systematically, but donors' levels deeper than 0.1 eV were 0.4 eV from measured ones on average, and anion vacancies' 0.2 eV; those tests had no larger supercell and no relaxation in the hybrid. This method failed a later check on impurities in Ge, which was that check's only host with a gap under 1 eV. It missed 3 of 7 measured levels, and we allowed at most a fifth. With each missed one put at a band edge, it was off by 30% of the gap on average, and a guess of mid-gap by 38%. That leaves out 23 more, which it hadn't settled or hadn't been run for."}, "notes": ["Charges from 0 to −2 were calculated, in a supercell of 50 atoms whose images lie 10.8 Å apart. There, at one mean-value k-point, away from Γ, VASP relaxed 15 defect structures with PBEsol, and then, with r²SCAN+rVV10, the best at each charge that the defect held. A relaxation stops, often at its first step in the second functional, once it is predicted to gain under 4 meV more in the first or 8 meV in the second, and that gain is counted. One that runs out of steps may have up to 50 meV left. The size correction (after Kumagai and Oba) uses a static permittivity of 39 to 104 by axis.", "Only the nearest neighbours are listed, so longer bonds may be left out.", "A shallow level's depth isn't the hybrid's own, since the model takes its mass and permittivity from the study in r²SCAN.", "The remaining notes are on the crystal's structure and ground state.", "A real form can lie above another if it is made at high pressure or temperature. DFT can also misrank two forms, as r²SCAN puts rutile above anatase, and hcp Co above bcc.", "Without spin–orbit coupling, a narrow gap in r²SCAN+rVV10 of a compound of Sb, Te, Hg or Tl can be too wide as well as too narrow."], "caution": "The crystal's structure or ground state is in some doubt; see the notes after the results.", "values": {"host_band_gap_eV": 0.56, "stable_charges": [0, -1, -2], "further_charges_may_be_stable": true, "transition_levels": [{"charges": "0/-1", "above_valence_band_eV": 0.0, "below_conduction_band_eV": 0.56, "kind": "shallow acceptor"}, {"charges": "-1/-2", "above_valence_band_eV": 0.0, "below_conduction_band_eV": 0.56, "kind": "shallow acceptor"}]}, "structure": {"cell": {"a": 4.172, "c": 10.81}, "sites": [["Ge", "3a", 0, 0, 0], ["Te", "3a", 0, 0, 0.4677]], "relaxed_in": "r²SCAN+rVV10", "starting_structure": "a calculated one from the Materials Project"}, "ground_state": {"method": "r²SCAN+rVV10", "program": "our DFT code", "energy_above_hull_meV_per_atom": 24, "magnetic_order": "none"}, "notes_on_the_results": {"notes": ["VASP then relaxed the perfect cell and three of the defect's structures in DD-RSH-CAM, on the same lattice but without dispersion forces. The perfect cell's atoms moved by up to 0.01 Å, which gained 0.01 eV, and the defect's structures were given the same moves beforehand. The valence-band top is the perfect cell's highest level, moved by r²SCAN's step from its k-point to the true top, and the gap of 0.6 eV is DD-RSH-CAM's by our DFT code. These values leave out spin–orbit coupling, which narrows the ground state's gap by 0.08 eV. DD-RSH-CAM's share of exact exchange falls from 100% at short range to 3% at long range, which is the inverse of the crystal's electronic permittivity, and is half way between at 0.4 Å.", "With r²SCAN+rVV10, VASP also relaxed the states that are stable or nearly so in a larger supercell, of 100 atoms whose images lie 14.0 Å apart, and corrected them likewise. That changed their energies by −0.16 eV at −1 and −0.22 eV at −2. DD-RSH-CAM wasn't run in that cell, and its energies at those charges are given the same changes.", "As the Fermi level rises through the gap, the defect's charge goes from 0 to −1, then −2. (0/−1) is shallow: no deeper state of its hole was found, and a hydrogen-like model with a calculated band mass of 0.18 free-electron masses binds it by under 0.01 eV. (−1/−2) is shallow: no deeper state of its hole was found, and a hydrogen-like model with a calculated band mass of 0.18 free-electron masses binds it by under 0.01 eV. No positive state was found to be stable in the gap.", "Counting from the valence-band top, the study from r²SCAN+rVV10's energies, in HSE06's gap of 0.7 eV, has (0/−1) shallow, under 0.01 eV from the valence-band top by a hydrogen-like model; (−1/−2) shallow, under 0.01 eV from the valence-band top by a hydrogen-like model.", "At a charge of −2, it has 3 Ge at 1.94 to 1.97 Å, where Te had 6 Ge at 2.81 to 3.24 Å (of which 3 Ge are now 3.56 to 3.70 Å away), and lies 0.6 Å off the site.", "At a charge of 0 it can rearrange, but the best such structure that was found misses being stable by 0.50 eV where it comes nearest: it has 4 Ge at 2.04 to 2.09 Å, where Te had 6 Ge at 2.81 to 3.24 Å (of which 2 Ge are now 3.61 to 4.27 Å away), and lies 1.1 Å off the site, and 2 Ge atoms have moved 1.0 to 1.2 Å towards the defect's site.", "The defect's own relaxation in DD-RSH-CAM gained 0.04 eV at 0, 0.04 eV at −1 and 0.01 eV at −2.", "No run was made at a positive charge, since the search stops where PBEsol shows no level of the defect's own for more holes, so such a state isn't ruled out.", "The functionals r²SCAN+rVV10, HSE06 and DD-RSH-CAM agree that this defect can turn negative (an acceptor level), and that it is stable at a charge of 0, −1 and −2. A level counts here however deep it is, and needn't dope the crystal. Further charges may be stable in each. Of the levels that can be compared, (0/−1) differs most: r²SCAN+rVV10, HSE06 and DD-RSH-CAM make it shallow by the same hydrogen-like model, and differ by under 1% of the gap. These results aren't independent: each hybrid starts from r²SCAN+rVV10's structures and spins and tries no other charge, and r²SCAN+rVV10 takes HSE06's band edges.", "The remaining notes are on the crystal's structure and ground state.", "The crystal lies 24 meV per atom above another structure of this formula, one from Alexandria in space group R-3m, whose strongest bonds, judged by their lengths, form layers."]}, "run_times": {"this_property": ["Our DFT code, r²SCAN DFPT permittivity and Born charges with their ground state (2 atoms, 9×9×9 k-mesh, 18×18×18 k-mesh for the density and further k-points of its own for the field's response): 2.1 min on 4 vCPUs (Intel Xeon 6975P-C).", "Our DFT code, RPA@r²SCAN dielectric matrix at one q-point with its ground state (2 atoms, 2×2×2 k-mesh, 488 empty bands, 150 eV screening cutoff): 3 s on 4 vCPUs (AMD EPYC).", "Our DFT code, DD-RSH-CAM single point (2 atoms, 7×7×7 k-mesh): 14 s on 16 vCPUs (AMD EPYC).", "Our DFT code, DD-RSH-CAM's screened stand-in single point with band energies (2 atoms, 7×7×7 k-mesh, bands at 8 k-points): 44 s on 16 vCPUs (AMD EPYC).", "Our DFT code, r²SCAN single point, 2 runs (2 atoms): 4 s (9×9×9 k-mesh) and 7 s (196 k-points) on 4 vCPUs (Intel Xeon).", "Our DFT code, r²SCAN single point with band energies, 4 runs (2 atoms): from 4 s (432 k-points, bands at 45 k-points) to 12 s (432 k-points, bands at 249 k-points) on 4 vCPUs, summing to 24 s.", "Our DFT code, HSE06 single point with band energies (2 atoms, 7×7×7 k-mesh, bands at 8 k-points): 24 s on 16 vCPUs (AMD EPYC).", "Our DFT code, r²SCAN DFPT Γ-point phonons, permittivity and Born charges with their ground state (2 atoms, 9×9×9 k-mesh, 18×18×18 k-mesh for the density and further k-points of its own for the field's response): 2.0 min on 4 vCPUs (AMD EPYC).", "pydefect, finite-size charge corrections, 12 runs: 2 to 3 s each on 4 vCPUs, summing to 25 s.", "Its runs, timed or not, include those on the perfect crystal, and the semilocal search for the defect's structures."]}}